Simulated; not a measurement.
{"formula": "GaTe", "space_group": "C2/m", "property": "point defect", "of": {"defect": "Sb on Te's site", "site": ["Te", "4i", 0.3395, 0, 0.3249]}, "method": {"name": "DD-RSH-CAM supercell at one k-point, with the atoms held where r²SCAN+rVV10 left them after a search in PBEsol, and corrected for its size", "program": "VASP 6.6.1, with our DFT code for the band gap and the permittivities, and pydefect 0.10.1 for the correction", "known_error": "Four deep acceptors' levels were 0.4 to 1.2 eV deeper than measured."}, "notes": ["Charges from +1 to −1 were calculated, in a supercell of 48 atoms whose images lie 10.7 Å apart. There, at one mean-value k-point, away from Γ, VASP relaxed nine defect structures with PBEsol, and then, with r²SCAN+rVV10, the best at each charge that the defect held. A relaxation stops, often at its first step in the second functional, once it is predicted to gain under 4 meV more in the first or 8 meV in the second, and that gain is counted. One that runs out of steps may have up to 50 meV left. The size correction (after Kumagai and Oba) uses a static permittivity of 7.7 to 12.3 by axis. Of three sites it is on the one that is lowest at a charge of −1, by 0.10 and 0.12 eV in PBEsol. Its other charges were started only there, and on another site its levels may differ.", "Only the nearest neighbours are listed, so longer bonds may be left out.", "The remaining notes are on the crystal's structure and ground state.", "The gap in r²SCAN+rVV10 is typically 20 to 30% too narrow, by our tests."], "caution": "Some of these results are doubtful; see the notes after them.", "structure": {"cell": {"a": 17.595, "b": 4.084, "c": 10.543, "beta": 105.3}, "sites": [["Ga", "4i", 0.0629, 0, 0.0824], ["Ga", "4i", 0.2604, 0, 0.6986], ["Ga", "4i", 0.3623, 0, 0.583], ["Te", "4i", 0.0409, 0, 0.3253], ["Te", "4i", 0.3395, 0, 0.3249], ["Te", "4i", 0.345, 0, 0.9482]], "relaxed_in": "r²SCAN+rVV10", "starting_structure": "a measured one from the Crystallography Open Database"}, "values": {"host_band_gap_eV": 1.88, "stable_charges": [0, -1], "further_charges_may_be_stable": true, "transition_levels": [{"charges": "0/-1", "above_valence_band_eV": null, "below_conduction_band_eV": null}]}, "ground_state": {"method": "r²SCAN+rVV10", "program": "our DFT code", "energy_above_hull_meV_per_atom": 0, "magnetic_order": "none"}, "notes_on_the_results": {"notes": ["VASP then ran DD-RSH-CAM on three of the defect's structures and on the perfect cell, with the atoms held. Those are the states that were stable in r²SCAN or might become so, and the hybrid hasn't tested any other charge. The valence-band top is the perfect cell's highest level, moved by r²SCAN's step from its k-point to the true top, and the gap of 1.9 eV is DD-RSH-CAM's by our DFT code. These values leave out spin–orbit coupling, which narrows the ground state's gap by 0.05 eV. DD-RSH-CAM's share of exact exchange falls from 100% at short range to 12% at long range, which is the inverse of the crystal's electronic permittivity, and is half way between at 0.4 Å.", "A carrier is widely spread in the hybrid. In so small a cell its exchange with itself and the size correction then make its level too deep, so that isn't settled. In our tests such acceptors came out 0.15 to 0.35 eV deeper than measured.", "A charge of +1 isn't counted, since its last carriers are probably the band's own, which only so small a cell holds near the defect.", "As the Fermi level rises through the gap, the defect's charge seems to go from +1 to 0, then −1. (+1/0) isn't settled, and came out 0.01 eV above the valence-band top and 1.87 eV below the conduction-band bottom. (0/−1) isn't settled, and came out 0.30 eV above the valence-band top and 1.58 eV below the conduction-band bottom.", "Counting from the valence-band top, the study from r²SCAN+rVV10's energies, in HSE06's gap of 1.7 eV, has (0/−1) at 0.09 eV. That puts (0/−1) 1.59 eV below HSE06's conduction-band bottom.", "At a charge of −1, it has 3 Ga at 2.63 Å, where Te had 3 Ga at 2.66 Å. At a charge of 0, with one unpaired electron, it has 3 Ga at 2.62 Å, where Te had 3 Ga at 2.66 Å. At a charge of +1, it has 3 Ga at 2.60 to 2.64 Å, where Te had 3 Ga at 2.66 Å.", "At a charge of +1 and 0 a carrier has a wide orbital, which in so small a cell gains up to 0.19 eV too much by exchange with itself, so it may be bound that much less."]}, "run_times": {"this_property": ["Our DFT code, r²SCAN DFPT permittivity and Born charges with their ground state (12 atoms, 60 k-points, further k-points of its own for the field's response): 92 s on 16 vCPUs (AMD EPYC).", "Our DFT code, RPA@r²SCAN dielectric matrix at one q-point with its ground state (12 atoms, 3 k-points, 1,524 empty bands, 150 eV screening cutoff): 43 s on 16 vCPUs (AMD EPYC).", "Our DFT code, DD-RSH-CAM single point (12 atoms, 60 k-points): 2.8 min on 32 vCPUs (AMD EPYC).", "Our DFT code, DD-RSH-CAM's screened stand-in single point with band energies (12 atoms, 60 k-points, bands at 5 k-points): 3.8 min on 32 vCPUs (AMD EPYC).", "Our DFT code, r²SCAN single point, 2 runs (12 atoms): 7 s (36 k-points) and 12 s (120 k-points) on 4 vCPUs (AMD EPYC).", "Our DFT code, r²SCAN single point with band energies (12 atoms, 36 k-points, bands at 63 k-points): 13 s on 16 vCPUs (AMD EPYC).", "Our DFT code, r²SCAN single point with band energies, 4 runs (12 atoms): from 7 s (36 k-points, bands at 11 k-points) to 15 s (60 k-points, bands at 4 k-points) on 4 vCPUs (AMD EPYC), summing to 44 s.", "Our DFT code, HSE06 single point with band energies (12 atoms, 60 k-points, bands at 5 k-points): 2.7 min on 32 vCPUs (AMD EPYC).", "Our DFT code, r²SCAN DFPT Γ-point phonons, permittivity and Born charges with their ground state (12 atoms, 60 k-points, further k-points of its own for the field's response): 3.0 min on 16 vCPUs (AMD EPYC).", "pydefect, finite-size charge corrections, 10 runs: 1 to 4 s each on 4 vCPUs (AMD EPYC), summing to 23 s.", "Its runs, timed or not, include those on the perfect crystal, and the semilocal search for the defect's structures."]}}